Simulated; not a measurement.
{"formula": "Mg3Al2Si3O12", "space_group": "Ia-3d", "property": "the elastic constants, and the bulk, shear and Young's moduli", "method": {"name": "small strains, starting from the crystal as relaxed in MS2", "program": "VASP 6.6.1", "run_in": "MS2", "as_run": ["VASP strained the relaxed crystal, in MS2."], "in_general": "The cell is strained slightly along each independent direction, its atoms are relaxed, and the elastic constants are read from the stresses, in the ground state's own method and magnetic order. The moduli are Hill's means for a dense polycrystal at 0 K. They say how a perfect crystal gives at first, and nothing of when it yields or breaks. Our DFT code, VASP or ABINIT gives the forces and stresses, and our own scripts fit the constants to them. Outside our DFT code they also relax the atoms, and they correct VASP's stress for its cutoff."}, "notes": ["VASP strained the relaxed crystal, in MS2."], "values": {"bulk_modulus_in_GPa": 174, "shear_modulus_in_GPa": 91, "Young's_modulus_in_GPa": 233}, "structure": {"cell": {"a": 11.432}, "sites": [["Mg", "24c", 0.125, 0, 0.25], ["Al", "16a", 0, 0, 0], ["Si", "24d", 0.375, 0, 0.25], ["O", "96h", 0.0326, 0.5509, 0.3467]], "relaxed_in": "MS2", "starting_structure": "a measured one from the Crystallography Open Database"}, "notes_on_the_results": {"notes": ["Elastic constants in GPa (atoms relaxed under strains of about 1%): C₁₁ = 298, C₁₂ = 112, C₄₄ = 90.3.", "A polycrystal, by Hill's mean: bulk modulus 174 GPa, shear modulus 91.4 GPa, Young's modulus 233 GPa, Poisson's ratio 0.28."]}, "run_times": {"this_calculation": ["The learned potential PET-OMat, finite-difference Hessian to precondition DFT's relaxation, 3 runs (80 atoms): 12 to 23 s each on 4 vCPUs (AMD EPYC), summing to 58 s.", "VASP, MS2 relaxation in a fixed cell for the elastic constants, 3 runs (80 atoms, 3×3×3 k-mesh): from 9.2 min (1 step) to 38 min (4 steps) on 16 vCPUs (AMD EPYC), summing to 73 min.", "Together these used 20 vCPU-hours."]}}